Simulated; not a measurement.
{"formula": "NiCrV4O12", "space_group": "P1", "property": "refractive index and optical absorption", "method": {"name": "r²SCAN+U by independent particles, moved to HSE06's gap, without excitons, local fields, phonons or spin–orbit coupling", "program": "dft", "known_error": "We have no test on magnets, and in our tests on 54 other crystals with direct gaps over 1.2 eV, it missed the refractive index measured below the gap by 3% on average."}, "notes": ["HSE06 can hold up moments and open a false gap in a compound that is really a metal, as many with one d electron or a mixed valence are.", "The onsets share the error of HSE06's gap. In our tests on 44 magnetic insulators of 3d metals, HSE06 missed the measured gap, mostly an edge of absorption, by 0.7 eV on average, and was usually too wide.", "Coordinates of k are in the reciprocal axes of the conventional cell.", "The remaining notes are on the crystal's structure and ground state.", "In our tests on oxides, the gap in r²SCAN with a U missed measured ones by 0.5 eV on average, and was about as often too wide as too narrow.", "r²SCAN+U can choose the wrong magnetic order, or give one to a crystal that really has none.", "With a U, an order of the d orbitals can distort a crystal far more than it really does."], "caution": "Some of these results are doubtful; see the notes after them.", "values": {"refractive_index_at_long_wavelengths": 2.23, "electronic_permittivity": 4.99, "refractive_index_at_589_nm": 2.38, "refractive_index_at_589_nm_by_polarisation": {"at 36° from a": 2.21, "at 19° from b": 2.33, "at 11° from c": 2.59}, "birefringence_at_long_wavelengths": 0.158, "birefringence_at_589_nm": 0.379, "abbe_number": null, "onset_of_direct_absorption_at_1_per_μm_eV": 1.55, "onset_above_band_gap_eV": 0.07, "onset_of_direct_absorption_at_10_per_μm_eV": 2.8, "direct_absorption_at_589_nm_per_μm": 1.9, "efficiency_of_an_ideal_solar_cell_0.5_μm_thick_by_direct_absorption_percent": 27.9}, "structure": {"cell": {"a": 5.667, "b": 6.632, "c": 6.692, "alpha": 84.02, "beta": 75.55, "gamma": 74.14}, "sites": [["Ni", "1a", 0, 0, 0], ["Cr", "1a", 0.4976, 0.8359, 0.165], ["V", "1a", 0.4784, 0.3077, 0.2898], ["V", "1a", 0.4831, 0.7212, 0.6866], ["V", "1a", 0.9873, 0.525, 0.882], ["V", "1a", 0.988, 0.1203, 0.4724], ["O", "1a", 0.0108, 0.2945, 0.0114], ["O", "1a", 0.1169, 0.9468, 0.2807], ["O", "1a", 0.1765, 0.3004, 0.43], ["O", "1a", 0.2797, 0.5434, 0.737], ["O", "1a", 0.3833, 0.878, 0.9061], ["O", "1a", 0.4676, 0.5462, 0.1844], ["O", "1a", 0.5388, 0.8385, 0.4474], ["O", "1a", 0.5874, 0.1168, 0.1147], ["O", "1a", 0.6779, 0.2555, 0.4624], ["O", "1a", 0.7864, 0.5498, 0.7209], ["O", "1a", 0.8638, 0.734, 0.0478], ["O", "1a", 0.9924, 0.0021, 0.6994]], "relaxed_in": "r²SCAN+U (U = 2.4 eV on Ni, 1 eV on Cr and 1 eV on V)", "starting_structure": "a calculated one from the Alexandria database"}, "ground_state": {"method": "r²SCAN+U", "program": "dft", "energy_above_hull_meV_per_atom": 53, "magnetic_order": "ferrimagnetic"}, "notes_on_the_results": {"notes": ["Every transition is moved up by 1.21 eV, which makes the least direct gap 1.55 eV, as in HSE06. The band gap in HSE06 is 1.49 eV, and without phonons nothing is absorbed between the two.", "The transition across r²SCAN+U's least direct gap, at a point near k = (0.2, 0.02, 0.49), is weak: its Kane energy 2|p|²/m is 0.01 eV, as a mean over polarisations. No transition at that point up to 3.0 eV higher has a mean Kane energy of 1 eV.", "The polarisations' onsets lie close together: their spread, from where one reaches 1 per μm to where all do, is 0.07 eV.", "Up to 9 eV, the mean ε₂, smoothed by 0.1 eV, has peaks of 0.72 at 1.8 eV, 1.3 at 2.5 eV, 5.5 at 5.9 eV and 5.2 at 8.2 eV.", "Light of 589 nm lies above the direct gap, so the index there is the real part of a complex one, which we haven't tested and which can change fast with the wavelength. The mean index doesn't rise from 656 nm to 486, where it is 2.34 and 2.32, so it has no Abbe number.", "The mean indices, the absorption, its onsets and the efficiency are from n and k averaged over the three principal polarisations, whose permittivities are the eigenvalues of the complex tensor. The electronic permittivity is the mean of those eigenvalues in the static limit, and so needn't be the mean index squared. At 589 nm the three polarisations have indices of 2.21, 2.34 and 2.59, and coefficients 4πk/λ of 1.1, 0.70 and 4.0 per μm. Where the polarisations differ much, a real film or powder can be far from their mean, depending on its grains' size and orientation.", "Sunlight (AM1.5G) offers 29.5 mA/cm² above the band gap of 1.49 eV, of which a film 500 nm thick on a mirror, with no reflection at its front, absorbs 25.6 by direct transitions. With only the radiative loss of a perfect absorber with that gap, a film's efficiency would be 27.9%. That is as uncertain as the absorption near the edge.", "The shift exceeds the gap that it corrects, so the strength of the absorption near the edge is uncertain. Where that absorption is strong, the index is uncertain too, even at long wavelengths. In a magnet one shift for all transitions is crude, and those within an ion's own shell, which colour many such crystals, are missing.", "The remaining notes are on the crystal's structure and ground state.", "The crystal's relaxation began in space group C2 with 18 atoms in the primitive cell, and didn't keep that symmetry.", "Against the structure on which the magnetic orders were first compared, the lowest one's relaxation strains the crystal by up to 1.2% and shifts atoms by up to 0.12 Å."]}, "run_times": {"this_property": ["HSE06 single point with band energies (18 atoms, 36 k-points, bands at 10 k-points, spin-polarised): 83 s on 16 vCPUs (AMD EPYC).", "r²SCAN+U single point with independent-particle optics (18 atoms, 384 k-points, 192-point k-mesh for the optics, 161 bands, k·p interpolation between the k-points, spin-polarised): 3.5 min on 16 vCPUs (AMD EPYC).", "r²SCAN+U single point with independent-particle optics (18 atoms, 384 k-points, 1 k-point for the optics, 51 empty bands, spin-polarised): 5.0 min on 16 vCPUs (AMD EPYC).", "Together these used 2.6 vCPU-hours."]}}